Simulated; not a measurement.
{"formula": "Y5Sn3", "space_group": "P6_3/mcm", "property": "relaxed structure and ground state", "method": {"name": "PBE", "program": "dft", "in_general": "The crystal is relaxed with density functional theory in a plane-wave PAW code, using PBE, a GGA functional, with spin. DFT starts from a learned potential's guess (PET-MAD or PET-OMat) where that lies near the starting structure, and from the starting structure too where the guess goes far. A few collinear magnetic orders are tried wherever a moment survives, and the relaxation keeps the starting symmetry unless such an order lowers it. All this is at 0 K, for perfectly ordered crystals, without zero-point energy, spin–orbit coupling, a Hubbard U or long-range dispersion forces."}, "structure": {"cell": {"a": 8.974, "c": 6.581}, "sites": [["Y", "4d", "1/3", "2/3", 0], ["Y", "6g", 0.2392, 0, 0.25], ["Sn", "6g", 0.605, 0, 0.25]], "relaxed_in": "PBE", "starting_structure": "a measured one from the Crystallography Open Database", "before_relaxation": {"space_group": "P6_3/mcm", "cell": {"a": 8.902, "c": 6.536}, "sites": [["Y", "4d", "1/3", "2/3", 0], ["Y", "6g", 0.25, 0, 0.25], ["Sn", "6g", 0.61, 0, 0.25]]}}, "values": {"volume_Å3_per_atom": 28.69, "density_g_per_cm3": 5.79, "formation_energy_eV_per_atom": -0.777, "band_gap_eV": 0.0, "magnetic_order": "none"}, "measured": ["Measured at an unlisted temperature: a = 8.902 Å and c = 6.536 Å (Acta Chemica Scandinavica 18, 2394, 1964; COD 1527516). The relaxed volume is 2.3% larger. In the measured cell, the relaxed fractional coordinates put every atom within 0.10 Å of its measured place."], "notes_on_the_results": {"notes": ["Relaxed Y₅Sn₃: space group P6_3/mcm, 16 atoms in the primitive cell, 28.69 Å³ per atom, 5.79 g/cm³", "Neighbours: Y1 has 6 Sn at 3.21 Å and 8 Y (2 at 3.29 and 6 at 3.86 Å). Y2 has 5 Sn (2 at 3.09, 1 at 3.28 and 2 at 3.57 Å) and 10 Y (2 at 3.72, 4 at 3.86 and 4 at 3.93 Å). Sn has 9 Y at 3.09 to 3.57 Å. The shortest Sn–Sn distance is 3.79 Å.", "Formation energy: −0.777 eV per atom, from hcp Y (space group P6_3/mmc) and grey Sn (space group Fd-3m).", "Magnetism: no moments. No lower state came from starting with parallel or opposed spins.", "Band gap (PBE): none, so it is a metal. The density of states at the Fermi level, averaged over about 0.1 eV, is 0.59 per eV per atom."]}, "run_times": {"this_calculation": ["PBE single point, 11 runs (16 atoms): from 8 s (96 k-points, light settings) to 45 s (96 k-points, spin-polarised, light settings) on 4 vCPUs (AMD EPYC), summing to 4.1 min.", "PBE single point (16 atoms, 96 k-points, spin-polarised, light settings): 27 s on 16 vCPUs (Intel Xeon).", "PBE relaxation (16 atoms, 150 k-points, 6 steps): 12 s on 16 vCPUs (AMD EPYC).", "PBE single point with band energies (16 atoms, 150 k-points, bands at 68 k-points): 9 s on 16 vCPUs (AMD EPYC).", "Together these used 29 vCPU-minutes."]}}